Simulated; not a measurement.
{"formula": "Ca3Ir4Ge4", "space_group": "Immm", "property": "orbital make-up of the electronic states", "method": {"name": "r²SCAN, with Löwdin's projections of the states", "program": "our DFT code", "known_error": "In our tests on 61 crystals, our DFT code and VASP agreed within 0.05 eV on a centre and 1 point on a share nine times in ten, but another choice of orbitals often changes a share by 10 to 60% of itself, and typically moves a centre by 0.1 eV, or by 0.3 for an early metal's d and 0.7 for a metal's p."}, "notes": ["Our DFT code projects the states on free atoms' orbitals, made orthogonal by Löwdin's method, and our own script averages over energy, so counts and shares are approximate.", "A shell's centre is the mean energy of the middle 80% of its filled states, over all its element's atoms, and its marks are the means around their 10% and 90% points. Its count includes its share of the bonds, so a formally empty shell has one too.", "Energies are from the Fermi level, and states are counted down to −12 eV, or −17 for Ge 4s and Ge 4p. A shell may have gaps between its marks, so its centre is a mean and needn't be a level. Weight in a distant band can pull a mark far out, and the centre too.", "Densities of states are of both spins, and are converged to about 5%, except beside narrow peaks and in dips. Those at the Fermi level are averaged over about 0.1 eV, so beside a steep edge they take in its tail.", "The rest of the states lies in shells that aren't named, such as most elements' outer s, or in no orbital, as between the atoms. Most metals' empty p shells aren't projected on, so their neighbours' counts and shares take in part of that weight.", "The empty d shell of Ca is projected on for the shares, and not for the counts.", "The d shell of Ca is wide enough to take in part of the neighbours' states, so its weight at the Fermi level can be too high.", "These states are calculated without spin–orbit coupling, which would split Ir 5d."], "structure": {"cell": {"a": 4.099, "b": 4.191, "c": 25.069}, "sites": [["Ca", "2a", 0, 0, 0], ["Ca", "4j", 0.5, 0, 0.146], ["Ir", "4i", 0, 0, 0.2494], ["Ir", "4j", 0.5, 0, 0.4006], ["Ge", "4i", 0, 0, 0.4493], ["Ge", "4j", 0.5, 0, 0.3033]], "relaxed_in": "r²SCAN", "starting_structure": "a calculated one from the Alexandria database"}, "values": {"filled_shells": {"Ir 5d": {"electrons_per_atom": 8.3, "centre_eV": -2.65, "lower_mark_eV": -5.0, "upper_mark_eV": -1.1}, "Ge 4s": {"electrons_per_atom": 1.5, "centre_eV": -9.24, "lower_mark_eV": -10.7, "upper_mark_eV": -3.8}, "Ge 4p": {"electrons_per_atom": 3.1, "centre_eV": -3.59, "lower_mark_eV": -5.9, "upper_mark_eV": -0.8}}, "states_at_the_fermi_level_per_eV_per_atom": 0.39, "mean_states_per_eV_per_atom_in_ranges_from_the_fermi_level": {"−1.5 to 0 eV": 0.58, "−0.3 to 0 eV": 0.4, "0 to 0.3 eV": 0.34, "0 to 1.5 eV": 0.41}, "shares_at_the_fermi_level_percent": {"Ir 5d": 37, "Ge 4p": 35, "Ca 3d": 15, "Ge 4s": 3, "the rest": 10}, "states_at_the_fermi_level_per_eV_per_atom_of_its_element": {"Ca 3d": 0.21, "Ir 5d": 0.4, "Ge 4s": 0.032, "Ge 4p": 0.38}}, "ground_state": {"method": "r²SCAN", "program": "our DFT code", "energy_above_hull_meV_per_atom": 44, "magnetic_order": "none"}, "notes_on_the_results": {"notes": ["Within 1.5 eV of the Fermi level the density of states, per eV and atom and averaged over about 0.1 eV, is highest (0.87) at −1.25 eV. Within 1.5 eV of the Fermi level it is lowest (0.33) at +0.25 eV.", "The remaining notes are on the crystal's structure and ground state.", "The crystal lies 44 meV per atom above another structure of this formula, one from the Materials Project in space group I-43m."]}, "run_times": {"this_property": ["Our DFT code, r²SCAN single point with density of states, 2 runs (11 atoms, 9×9×9 k-mesh, 16×16×16 k-mesh for the density of states): 44 s to 2.2 min each on 16 vCPUs.", "Of these, the runs added for the analysis of the shells (methods run: r²SCAN) used 35 vCPU-minutes.", "Of these, the runs added for the analysis of the Fermi level (methods run: r²SCAN) used 12 vCPU-minutes.", "A calculation may also rest on runs that weren't added for it."]}}